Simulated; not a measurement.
{"formula": "In3BiSe", "space_group": "P2_1/m", "property": "orbital make-up of the electronic states", "method": {"name": "r²SCAN+rVV10, with Löwdin's projections of the states", "program": "our DFT code", "known_error": "In our tests on 61 crystals, our DFT code and VASP agreed within 0.05 eV on a centre and 1 point on a share nine times in ten, but another choice of orbitals often changes a share by 10 to 60% of itself, and typically moves a centre by 0.1 eV, or by 0.3 for an early metal's d and 0.7 for a metal's p."}, "notes": ["Our DFT code projects the states on free atoms' orbitals, made orthogonal by Löwdin's method, and our own script averages over energy, so counts and shares are approximate.", "A shell's centre is the mean energy of the middle 80% of its filled states, over all its element's atoms, and its marks are the means around their 10% and 90% points. Its count includes its share of the bonds, so a formally empty shell has one too.", "Energies are from the Fermi level, and states are counted down to −17 eV. A shell may have gaps between its marks, so its centre is a mean and needn't be a level. Weight in a distant band can pull a mark far out, and the centre too.", "Densities of states are of both spins, and are converged to about 5%, except beside narrow peaks and in dips. Those at the Fermi level are averaged over about 0.1 eV, so beside a steep edge they take in its tail.", "The rest of the states lies in shells that aren't named, such as most elements' outer s, or in no orbital, as between the atoms.", "These states are calculated without spin–orbit coupling, which would split Bi 6p, In 5p and Se 4p."], "caution": "The crystal's structure or ground state is in some doubt; see the notes after the results.", "values": {"filled_shells": {"In 5s": {"electrons_per_atom": 1.3, "centre_eV": -4.96, "lower_mark_eV": -8.1, "upper_mark_eV": -1.3}, "In 5p": {"electrons_per_atom": 1.6, "centre_eV": null, "lower_mark_eV": null, "upper_mark_eV": -1.1}, "Bi 6s": {"electrons_per_atom": 1.7, "centre_eV": -10.86, "lower_mark_eV": -11.9, "upper_mark_eV": -5.1}, "Bi 6p": {"electrons_per_atom": 3.2, "centre_eV": -2.83, "lower_mark_eV": -6.3, "upper_mark_eV": -0.8}, "Se 4p": {"electrons_per_atom": 4.5, "centre_eV": -3.16, "lower_mark_eV": -5.9, "upper_mark_eV": -1.3}}, "states_at_the_fermi_level_per_eV_per_atom": 0.013, "mean_states_per_eV_per_atom_in_ranges_from_the_fermi_level": {"−1.5 to 0 eV": 0.39, "−0.3 to 0 eV": 0.086, "0 to 0.3 eV": 0.04, "0 to 1.5 eV": 0.34}, "shares_at_the_fermi_level_percent": {"Bi 6p": 33, "In 5s": 26, "In 5p": 25, "Se 4p": 9, "Bi 6s": 2, "the rest": 5}, "states_at_the_fermi_level_per_eV_per_atom_of_its_element": {"In 5s": 0.006, "In 5p": 0.005, "Bi 6s": 0.001, "Bi 6p": 0.021, "Se 4p": 0.006}}, "structure": {"cell": {"a": 6.88, "b": 4.4, "c": 10.348, "beta": 107}, "sites": [["In", "2e", 0.0309, 0.25, 0.1896], ["In", "2e", 0.3118, 0.25, 0.5364], ["In", "2e", 0.6664, 0.25, 0.9767], ["Bi", "2e", 0.4709, 0.25, 0.2182], ["Se", "2e", 0.9736, 0.25, 0.6491]], "relaxed_in": "r²SCAN+rVV10", "starting_structure": "a calculated one from the Alexandria database"}, "ground_state": {"method": "r²SCAN+rVV10", "program": "our DFT code", "energy_above_hull_meV_per_atom": 61, "magnetic_order": "none"}, "notes_on_the_results": {"notes": ["Part of In 5p lies far down, among the s bands, which pull its lower mark down to −11.6 eV, and can pull its centre too, which comes out at −3.93 eV, so neither is given as a value.", "Within 1.5 eV of the Fermi level the density of states, per eV and atom and averaged over about 0.1 eV, is highest (0.63) at −1.30 eV. Within 1.5 eV of the Fermi level it is lowest (0.006) at +0.05 eV.", "The remaining notes are on the crystal's structure and ground state.", "The ground state's bands, in r²SCAN+rVV10, touch or overlap only slightly, and that functional can close a real gap."]}, "run_times": {"this_property": ["Our DFT code, r²SCAN+rVV10 single point with density of states (10 atoms, 105 k-points, 1,050-point k-mesh for the density of states): 44 s on 16 vCPUs (AMD EPYC)."]}}